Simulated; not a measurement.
{"formula": "Ba2RhIr", "space_group": "Amm2", "property": "orbital make-up of the electronic states", "method": {"name": "r²SCAN, with Löwdin's projections of the states", "program": "our DFT code", "known_error": "In our tests on 61 crystals, our DFT code and VASP agreed within 0.05 eV on a centre and 1 point on a share nine times in ten, but another choice of orbitals often changes a share by 10 to 60% of itself, and typically moves a centre by 0.1 eV, or by 0.3 for an early metal's d and 0.7 for a metal's p."}, "notes": ["Our DFT code projects the states on free atoms' orbitals, made orthogonal by Löwdin's method, and our own script averages over energy, so counts and shares are approximate.", "A shell's centre is the mean energy of the middle 80% of its filled states, over all its element's atoms, and its marks are the means around their 10% and 90% points. Its count includes its share of the bonds, so a formally empty shell has one too.", "Energies are from the Fermi level, and states are counted down to −12 eV, or −17 for Ba 5p. A shell may have gaps between its marks, so its centre is a mean and needn't be a level. Weight in a distant band can pull a mark far out, and the centre too.", "Densities of states are of both spins, and are converged to about 5%, except beside narrow peaks and in dips. Those at the Fermi level are averaged over about 0.1 eV, so beside a steep edge they take in its tail.", "The rest of the states lies in shells that aren't named, such as most elements' outer s, or in no orbital, as between the atoms. Most metals' empty p shells aren't projected on, so their neighbours' counts and shares take in part of that weight.", "The empty d shell of Ba is projected on for the shares, and not for the counts.", "The d shell of Ba is wide enough to take in part of the neighbours' states, so its weight at the Fermi level can be too high.", "These states are calculated without spin–orbit coupling, which would split Ba 5p and Ir 5d."], "caution": "The crystal's structure or ground state is in some doubt; see the notes after the results.", "values": {"filled_shells": {"Ba 5p": {"electrons_per_atom": 6.0, "centre_eV": -13.72, "lower_mark_eV": -14.1, "upper_mark_eV": -13.4}, "Rh 4d": {"electrons_per_atom": 8.6, "centre_eV": -2.26, "lower_mark_eV": -4.2, "upper_mark_eV": -0.9}, "Ir 5d": {"electrons_per_atom": 8.4, "centre_eV": -2.21, "lower_mark_eV": -4.0, "upper_mark_eV": -0.9}}, "states_at_the_fermi_level_per_eV_per_atom": 0.51, "mean_states_per_eV_per_atom_in_ranges_from_the_fermi_level": {"−1.5 to 0 eV": 1.01, "−0.3 to 0 eV": 0.7, "0 to 0.3 eV": 0.41, "0 to 1.5 eV": 0.7}, "shares_at_the_fermi_level_percent": {"Ba 5d": 27, "Ir 5d": 25, "Rh 4d": 24, "the rest": 23}, "states_at_the_fermi_level_per_eV_per_atom_of_its_element": {"Ba 5d": 0.28, "Rh 4d": 0.49, "Ir 5d": 0.51}}, "structure": {"cell": {"a": 4.628, "b": 4.932, "c": 10.747}, "sites": [["Ba", "2a", 0, 0, 0], ["Ba", "2b", 0.5, 0, 0.2937], ["Rh", "2a", 0, 0, 0.6789], ["Ir", "2b", 0.5, 0, 0.6105]], "relaxed_in": "r²SCAN", "starting_structure": "a calculated one from the Alexandria database"}, "ground_state": {"method": "r²SCAN", "program": "our DFT code", "energy_above_hull_meV_per_atom": 33, "magnetic_order": "none"}, "notes_on_the_results": {"notes": ["Within 1.5 eV of the Fermi level the density of states, per eV and atom and averaged over about 0.1 eV, is highest (1.99) at −1.20 eV. Within 1.5 eV of the Fermi level it is lowest (0.24) at −0.75 eV.", "The remaining notes are on the crystal's structure and ground state.", "Another structure of this formula, one from Alexandria in space group R3m, lies 13 meV per atom below the crystal."]}, "run_times": {"this_property": ["Our DFT code, r²SCAN single point with density of states, 2 runs (4 atoms, 8×8×8 k-mesh, 3,150-point k-mesh for the density of states): 12 to 37 s each on 16 vCPUs.", "Of these, the runs added for the analysis of the shells (methods run: r²SCAN) used 9.9 vCPU-minutes.", "Of these, the runs added for the analysis of the Fermi level (methods run: r²SCAN) used 3.2 vCPU-minutes.", "A calculation may also rest on runs that weren't added for it."]}}